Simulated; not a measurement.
{"formula": "Mg3ZnO4", "space_group": "Pm-3m", "property": "point defect", "of": {"defect": "Al on Zn's site"}, "method": {"name": "HSE06 supercell at one k-point, with the atoms held where r²SCAN left them after a search in PBEsol, and corrected for its size", "program": "VASP 6.6.1, with our DFT code for the band gap and the permittivities, and pydefect 0.10.1 for the correction", "known_error": "Twenty donors' levels were 0.13 eV from measured ones on average, but the eight deeper than 0.1 eV were 0.3 off and the worst 1.2."}, "notes": ["Charges from +1 to −1 were calculated, in a supercell of 96 atoms whose images lie 10.3 Å apart. There, at one mean-value k-point, away from Γ, VASP relaxed nine defect structures with PBEsol, and then, with r²SCAN, the best at each charge that the defect held. A relaxation stops, often at its first step in the second functional, once it is predicted to gain under 4 meV more in the first or 8 meV in the second, and that gain is counted. One that runs out of steps may have up to 50 meV left. The size correction (after Kumagai and Oba) uses a static permittivity of 12.3.", "Only the nearest neighbours are listed, so longer bonds may be left out.", "The remaining notes are on the crystal's structure and ground state.", "The gap in r²SCAN is typically 20 to 30% too narrow, by our tests."], "caution": "Some of these results are doubtful; see the notes after them.", "values": {"host_band_gap_eV": 4.2, "stable_charges": [1, 0], "transition_levels": [{"charges": "+1/0", "above_valence_band_eV": 4.17, "below_conduction_band_eV": 0.03, "kind": "shallow donor"}]}, "structure": {"cell": {"a": 4.223}, "sites": [["Mg", "3c", 0, 0.5, 0.5], ["Zn", "1a", 0, 0, 0], ["O", "1b", 0.5, 0.5, 0.5], ["O", "3d", 0.5, 0, 0]], "relaxed_in": "r²SCAN", "starting_structure": "a calculated one from the Materials Project"}, "ground_state": {"method": "r²SCAN", "program": "our DFT code", "energy_above_hull_meV_per_atom": 22, "magnetic_order": "none"}, "notes_on_the_results": {"notes": ["VASP then ran HSE06 on two of the defect's structures and on the perfect cell, with the atoms held. Those are the states that were stable in r²SCAN or might become so, and the hybrid hasn't tested any other charge. The valence-band top is the perfect cell's highest level, moved by r²SCAN's step from its k-point to the true top, and the gap of 4.2 eV is HSE06's by our DFT code.", "As the Fermi level rises through the gap, the defect's charge goes from +1 to 0. (+1/0) is shallow: no deeper state of its electron was found, and a hydrogen-like model with a calculated band mass of 0.3 free-electron masses binds it by roughly 0.027 eV. No negative state was found to be stable in the gap.", "Counting from the valence-band top, the study from r²SCAN's energies, in the same gap, has (+1/0) shallow, about 0.027 eV from the conduction-band bottom by a hydrogen-like model.", "At a charge of +1, it has 6 O at 1.96 Å, where Zn had 6 O at 2.11 Å.", "In HSE06 some of the charge is in a band at a charge of 0, so that state is left out.", "At a charge of −1 the extra electrons spread widely from each of the search's usual starting structures that settled in PBEsol, whose conduction band lies too low. So three distorted starting structures were relaxed again at a k-point where that band lies 1.09 eV higher. None gave a settled structure with those electrons localised in the gap. A DX centre isn't ruled out.", "These further numbers aren't settled. A state at a charge of 0 isn't counted, since some of the charge is in a band. If it is counted, then by HSE06's own states, at +1 and 0, (+1/0) lies 0.54 eV inside the conduction band. The energy of so spread an electron depends on the cell. At its one k-point, the perfect crystal's lowest empty level lies 0.93 eV above the conduction-band bottom, and the electron gains up to 0.14 eV by exchange with itself.", "A shallow level's depth isn't the hybrid's own, since the model takes its mass and permittivity from the study in r²SCAN. HSE06 often makes so wide a gap too narrow, by a few tenths of an eV or, in the widest, by over 2 eV, so levels may lie further from one edge or both than is given, and one just inside the true gap may be missed."]}, "run_times": {"this_property": ["Our DFT code, r²SCAN single point (8 atoms, 128 k-points): 4 s on 4 vCPUs (AMD EPYC).", "Our DFT code, HSE06 single point with band energies (8 atoms, 5×5×5 k-mesh, bands at 1 k-point): 11 s on 16 vCPUs (AMD EPYC).", "Our DFT code, r²SCAN single point with band energies (8 atoms, 256 k-points, bands at 4 k-points): 3 s on 4 vCPUs (Intel Xeon 6975P-C).", "Our DFT code, r²SCAN DFPT Γ-point phonons, permittivity and Born charges with their ground state (8 atoms, 128 k-points, further k-points of its own for the field's response): 25 s on 4 vCPUs (Intel Xeon 6975P-C).", "pydefect, finite-size charge corrections, 10 runs: 2 to 3 s each on 4 vCPUs, summing to 27 s.", "Its runs, timed or not, include those on the perfect crystal, and the semilocal search for the defect's structures."]}}